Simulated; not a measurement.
{"material": "amorphous Zn₀.₉Si₀.₁O₁.₁ on 4H-SiC", "family": "amorphous insulators on GaN and silicon carbide", "design": {"channel": "4H-SiC", "host": "Zn", "guest": "Si", "share": 0.1, "nitrogen": 0}, "what": "one periodic stack of amorphous Zn₀.₉Si₀.₁O₁.₁ and 4H-SiC(0001), with two interfaces", "formula": "Zn55C120H24O79Si126", "method": "Quenched from the melt with the learned potential PET-MAD, and partly relaxed in r²SCAN with the channel's inner planes held. The barriers use this stack's line-up, HSE06 edges for the channel, and dielectric-dependent PBE0 edges for the vibrating glass. The channel is two mirrored halves, whose backs are capped with hydrogen and face each other across a gap.", "check_against_measurements": {"summary": "Barriers for holes were compared with 18 photoemission values from three groups, mostly of simple oxides on GaN. A change of insulator within one group's values was 0.63 eV off, against 1.03 eV for predicting no change, but among the metal oxides alone it was hardly better than predicting no change. Barriers for electrons failed the same check (1.6 eV off, no better than no change), and oxynitrides, the interface's own dipole and the other properties are unchecked.", "properties": {"barrier for holes": {"bar": "missed, with an error in a change of 0.63 eV, where 0.5 was allowed and predicting no change gives 1.03", "least_change_taken_as_resolved": "0.65 eV"}}, "failed": {"barrier for electrons": "an error in a change of 1.63 eV, against a bar of 0.50 and 1.60 for predicting no change"}}, "known_limit": "Against 12 measured cases on GaN and SiC, ten of this method's conduction edges were within about 0.8 eV, as often high as low. MgO's was about 3 eV too low, and that of an oxide of Al and Ti 1.5 eV too high. So a change in the barrier for electrons between insulators was no better than predicting none.", "caveats": ["By our own rule, a cell is partly crystallised if its cations' strongest Bragg peak is over half a perfect crystal's. Glassy ones have 0.15 to 0.4 of it, and some lie between.", "The hybrid's gaps of these glasses can miss those of real films by about 2 eV either way. Silica's is 9.9 eV against a measured 8.9 (Afanas'ev and Stesmans, 2000), and MgO's barriers on GaN are 2.3 eV for holes and 0.1 for electrons, against a measured 1.2 and 2.8 (Supardan and colleagues, 2019)."], "quench_ps": 14.7, "partly_crystallised": false, "strongest_bragg_peak_of_the_cations": 0.245, "barriers_ev": {"electrons": -1.768, "holes": 2.378}, "r2scan_gap_at_one_k_point_ev": 0.998, "largest_force_left_ev_angstrom": 0.047, "structure_from_learned_potential": {"lattice_angstrom": [[9.228, 5.328, 0.0], [-9.228, 5.328, 0.0], [0.0, 0.0, 47.854]], "sites_fractional": [["Si", 0.0019, 0.5037, 0.5735], ["Si", 0.1678, 0.8389, 0.5732], ["Si", 0.0034, 0.0073, 0.5734], ["Si", 0.1658, 0.3357, 0.5726], ["Si", 0.3388, 0.6751, 0.5717], ["Si", 0.3357, 0.1747, 0.5727], ["Si", 0.497, 0.5089, 0.5732], ["Si", 0.6743, 0.8404, 0.5729], ["Si", 0.504, 0.0044, 0.5719], ["Si", 0.6703, 0.338, 0.5728], ["Si", 0.838, 0.6701, 0.5733], ["Si", 0.8359, 0.1739, 0.5725], ["C", 0.1692, 0.6722, 0.5603], ["C", 0.3354, 0.0053, 0.5598], ["C", 0.1687, 0.1706, 0.5593], ["C", 0.3326, 0.5044, 0.5592], ["C", 0.5062, 0.8389, 0.559], ["C", 0.503, 0.3421, 0.5606], ["C", 0.6688, 0.6697, 0.5604], ["C", 0.838, 0.0071, 0.5595], ["C", 0.6687, 0.1719, 0.5591], ["C", 0.836, 0.5037, 0.5596], ["C", 0.0015, 0.8386, 0.56], ["C", 0.0019, 0.3386, 0.5593], ["Si", 0.1668, 0.6674, 0.5205], ["Si", 0.3333, 0.0008, 0.5203], ["Si", 0.1666, 0.1669, 0.5201], ["Si", 0.3331, 0.5005, 0.52], ["Si", 0.5013, 0.8343, 0.5199], ["Si", 0.5006, 0.3352, 0.5205], ["Si", 0.6668, 0.6668, 0.5205], ["Si", 0.8342, 0.0012, 0.5202], ["Si", 0.6671, 0.1676, 0.52], ["Si", 0.8337, 0.5004, 0.5203], ["Si", 0.0001, 0.8343, 0.5204], ["Si", 0.0002, 0.3342, 0.5202], ["C", 0.1667, 0.5, 0.507], ["C", 0.3333, 0.8333, 0.507], ["C", 0.1667, 1.0, 0.507], ["C", 0.3333, 0.3333, 0.507], ["C", 0.5, 0.6667, 0.507], ["C", 0.5, 0.1667, 0.507], ["C", 0.6667, 0.5, 0.507], ["C", 0.8333, 0.8333, 0.507], ["C", 0.6667, 1.0, 0.507], ["C", 0.8333, 0.3333, 0.507], ["C", 0.0, 0.6667, 0.507], ["C", 0.0, 0.1667, 0.507], ["Si", 0.1667, 0.5, 0.4674], ["Si", 0.3333, 0.8333, 0.4674], ["Si", 0.1667, 1.0, 0.4674], ["Si", 0.3333, 0.3333, 0.4674], ["Si", 0.5, 0.6667, 0.4674], ["Si", 0.5, 0.1667, 0.4674], ["Si", 0.6667, 0.5, 0.4674], ["Si", 0.8333, 0.8333, 0.4674], ["Si", 0.6667, 1.0, 0.4674], ["Si", 0.8333, 0.3333, 0.4674], ["Si", 0.0, 0.6667, 0.4674], ["Si", 0.0, 0.1667, 0.4674], ["C", 0.1667, 0.6667, 0.4543], ["C", 0.3333, 0.0, 0.4543], ["C", 0.1667, 0.1667, 0.4543], ["C", 0.3333, 0.5, 0.4543], ["C", 0.5, 0.8333, 0.4543], ["C", 0.5, 0.3333, 0.4543], ["C", 0.6667, 0.6667, 0.4543], ["C", 0.8333, 0.0, 0.4543], ["C", 0.6667, 0.1667, 0.4543], ["C", 0.8333, 0.5, 0.4543], ["C", 0.0, 0.8333, 0.4543], ["C", 0.0, 0.3333, 0.4543], ["Si", 0.1667, 0.6667, 0.4148], ["Si", 0.3333, 0.0, 0.4148], ["Si", 0.1667, 0.1667, 0.4148], ["Si", 0.3333, 0.5, 0.4148], ["Si", 0.5, 0.8333, 0.4148], ["Si", 0.5, 0.3333, 0.4148], ["Si", 0.6667, 0.6667, 0.4148], ["Si", 0.8333, 0.0, 0.4148], ["Si", 0.6667, 0.1667, 0.4148], ["Si", 0.8333, 0.5, 0.4148], ["Si", 0.0, 0.8333, 0.4148], ["Si", 0.0, 0.3333, 0.4148], ["C", 1.0, 0.5, 0.4018], ["C", 0.1667, 0.8333, 0.4018], ["C", 0.0, 0.0, 0.4018], ["C", 0.1667, 0.3333, 0.4018], ["C", 0.3333, 0.6667, 0.4018], ["C", 0.3333, 0.1667, 0.4018], ["C", 0.5, 0.5, 0.4018], ["C", 0.6667, 0.8333, 0.4018], ["C", 0.5, 1.0, 0.4018], ["C", 0.6667, 0.3333, 0.4018], ["C", 0.8333, 0.6667, 0.4018], ["C", 0.8333, 0.1667, 0.4018], ["Si", 1.0, 0.5, 0.3622], ["Si", 0.1667, 0.8333, 0.3622], ["Si", 0.0, 0.0, 0.3622], ["Si", 0.1667, 0.3333, 0.3622], ["Si", 0.3333, 0.6667, 0.3622], ["Si", 0.3333, 0.1667, 0.3622], ["Si", 0.5, 0.5, 0.3622], ["Si", 0.6667, 0.8333, 0.3622], ["Si", 0.5, 1.0, 0.3622], ["Si", 0.6667, 0.3333, 0.3622], ["Si", 0.8333, 0.6667, 0.3622], ["Si", 0.8333, 0.1667, 0.3622], ["C", 0.1667, 0.6667, 0.349], ["C", 0.3333, 0.0, 0.349], ["C", 0.1667, 0.1667, 0.349], ["C", 0.3333, 0.5, 0.349], ["C", 0.5, 0.8333, 0.349], ["C", 0.5, 0.3333, 0.349], ["C", 0.6667, 0.6667, 0.349], ["C", 0.8333, 0.0, 0.349], ["C", 0.6667, 0.1667, 0.349], ["C", 0.8333, 0.5, 0.349], ["C", 0.0, 0.8333, 0.349], ["C", 0.0, 0.3333, 0.349], ["H", 0.1667, 0.6667, 0.3267], ["H", 0.3333, 0.0, 0.3267], ["H", 0.1667, 0.1667, 0.3267], ["H", 0.3333, 0.5, 0.3267], ["H", 0.5, 0.8333, 0.3267], ["H", 0.5, 0.3333, 0.3267], ["H", 0.6667, 0.6667, 0.3267], ["H", 0.8333, 0.0, 0.3267], ["H", 0.6667, 0.1667, 0.3267], ["H", 0.8333, 0.5, 0.3267], ["H", 0.0, 0.8333, 0.3267], ["H", 0.0, 0.3333, 0.3267], ["Si", 0.9974, 0.5029, 0.9998], ["Si", 0.1656, 0.8338, 0.9995], ["Si", 0.9964, 0.998, 0.9989], ["Si", 0.1656, 0.3365, 0.9989], ["Si", 0.3317, 0.6649, 0.9996], ["Si", 0.3317, 0.1686, 0.9993], ["Si", 0.4982, 0.4995, 0.0006], ["Si", 0.6654, 0.8332, 0.0004], ["Si", 0.4987, 0.9988, 0.9984], ["Si", 0.6657, 0.334, 0.9997], ["Si", 0.8283, 0.6679, 0.0001], ["Si", 0.8335, 0.1691, 0.9999], ["C", 0.1659, 0.667, 0.0128], ["C", 0.3332, 0.0011, 0.0119], ["C", 0.1636, 0.1671, 0.0122], ["C", 0.3315, 0.4997, 0.0133], ["C", 0.498, 0.8331, 0.0127], ["C", 0.4992, 0.333, 0.0131], ["C", 0.6638, 0.6673, 0.0137], ["C", 0.832, 0.0007, 0.0128], ["C", 0.6646, 0.1659, 0.0126], ["C", 0.8314, 0.5013, 0.013], ["C", 0.9987, 0.8335, 0.0129], ["C", 0.9993, 0.3364, 0.0126], ["Si", 0.1665, 0.6666, 0.0524], ["Si", 0.3335, 0.0003, 0.052], ["Si", 0.166, 0.1668, 0.052], ["Si", 0.3328, 0.4998, 0.0525], ["Si", 0.4996, 0.8333, 0.0523], ["Si", 0.4998, 0.3331, 0.0525], ["Si", 0.6662, 0.6669, 0.0528], ["Si", 0.8333, 0.0002, 0.0524], ["Si", 0.6659, 0.1662, 0.0522], ["Si", 0.8331, 0.5002, 0.0525], ["Si", 1.0, 0.8336, 0.0523], ["Si", 0.0001, 0.334, 0.0523], ["C", 0.1667, 0.5, 0.0657], ["C", 0.3333, 0.8333, 0.0657], ["C", 0.1667, 1.0, 0.0657], ["C", 0.3333, 0.3333, 0.0657], ["C", 0.5, 0.6667, 0.0657], ["C", 0.5, 0.1667, 0.0657], ["C", 0.6667, 0.5, 0.0657], ["C", 0.8333, 0.8333, 0.0657], ["C", 0.6667, 1.0, 0.0657], ["C", 0.8333, 0.3333, 0.0657], ["C", 0.0, 0.6667, 0.0657], ["C", 0.0, 0.1667, 0.0657], ["Si", 0.1667, 0.5, 0.1052], ["Si", 0.3333, 0.8333, 0.1052], ["Si", 0.1667, 1.0, 0.1052], ["Si", 0.3333, 0.3333, 0.1052], ["Si", 0.5, 0.6667, 0.1052], ["Si", 0.5, 0.1667, 0.1052], ["Si", 0.6667, 0.5, 0.1052], ["Si", 0.8333, 0.8333, 0.1052], ["Si", 0.6667, 1.0, 0.1052], ["Si", 0.8333, 0.3333, 0.1052], ["Si", 0.0, 0.6667, 0.1052], ["Si", 0.0, 0.1667, 0.1052], ["C", 0.1667, 0.6667, 0.1184], ["C", 0.3333, 0.0, 0.1184], ["C", 0.1667, 0.1667, 0.1184], ["C", 0.3333, 0.5, 0.1184], ["C", 0.5, 0.8333, 0.1184], ["C", 0.5, 0.3333, 0.1184], ["C", 0.6667, 0.6667, 0.1184], ["C", 0.8333, 0.0, 0.1184], ["C", 0.6667, 0.1667, 0.1184], ["C", 0.8333, 0.5, 0.1184], ["C", 0.0, 0.8333, 0.1184], ["C", 0.0, 0.3333, 0.1184], ["Si", 0.1667, 0.6667, 0.1579], ["Si", 0.3333, 0.0, 0.1579], ["Si", 0.1667, 0.1667, 0.1579], ["Si", 0.3333, 0.5, 0.1579], ["Si", 0.5, 0.8333, 0.1579], ["Si", 0.5, 0.3333, 0.1579], ["Si", 0.6667, 0.6667, 0.1579], ["Si", 0.8333, 0.0, 0.1579], ["Si", 0.6667, 0.1667, 0.1579], ["Si", 0.8333, 0.5, 0.1579], ["Si", 0.0, 0.8333, 0.1579], ["Si", 0.0, 0.3333, 0.1579], ["C", 1.0, 0.5, 0.1709], ["C", 0.1667, 0.8333, 0.1709], ["C", 0.0, 0.0, 0.1709], ["C", 0.1667, 0.3333, 0.1709], ["C", 0.3333, 0.6667, 0.1709], ["C", 0.3333, 0.1667, 0.1709], ["C", 0.5, 0.5, 0.1709], ["C", 0.6667, 0.8333, 0.1709], ["C", 0.5, 1.0, 0.1709], ["C", 0.6667, 0.3333, 0.1709], ["C", 0.8333, 0.6667, 0.1709], ["C", 0.8333, 0.1667, 0.1709], ["Si", 1.0, 0.5, 0.2105], ["Si", 0.1667, 0.8333, 0.2105], ["Si", 0.0, 0.0, 0.2105], ["Si", 0.1667, 0.3333, 0.2105], ["Si", 0.3333, 0.6667, 0.2105], ["Si", 0.3333, 0.1667, 0.2105], ["Si", 0.5, 0.5, 0.2105], ["Si", 0.6667, 0.8333, 0.2105], ["Si", 0.5, 1.0, 0.2105], ["Si", 0.6667, 0.3333, 0.2105], ["Si", 0.8333, 0.6667, 0.2105], ["Si", 0.8333, 0.1667, 0.2105], ["C", 0.1667, 0.6667, 0.2236], ["C", 0.3333, 0.0, 0.2236], ["C", 0.1667, 0.1667, 0.2236], ["C", 0.3333, 0.5, 0.2236], ["C", 0.5, 0.8333, 0.2236], ["C", 0.5, 0.3333, 0.2236], ["C", 0.6667, 0.6667, 0.2236], ["C", 0.8333, 0.0, 0.2236], ["C", 0.6667, 0.1667, 0.2236], ["C", 0.8333, 0.5, 0.2236], ["C", 0.0, 0.8333, 0.2236], ["C", 0.0, 0.3333, 0.2236], ["H", 0.1667, 0.6667, 0.246], ["H", 0.3333, 0.0, 0.246], ["H", 0.1667, 0.1667, 0.246], ["H", 0.3333, 0.5, 0.246], ["H", 0.5, 0.8333, 0.246], ["H", 0.5, 0.3333, 0.246], ["H", 0.6667, 0.6667, 0.246], ["H", 0.8333, 0.0, 0.246], ["H", 0.6667, 0.1667, 0.246], ["H", 0.8333, 0.5, 0.246], ["H", 0.0, 0.8333, 0.246], ["H", 0.0, 0.3333, 0.246], ["O", 0.2507, 0.688, 0.9149], ["Zn", 0.6452, 0.4264, 0.771], ["Zn", 0.5083, 0.5186, 0.8885], ["Zn", 0.3031, 0.739, 0.7945], ["O", 0.9899, 0.7482, 0.6994], ["O", 0.5046, 0.0047, 0.6058], ["Si", 0.3673, 0.1524, 0.6701], ["Zn", 0.5169, 0.35, 0.6298], ["O", 0.4649, 0.7291, 0.8159], ["O", 0.4988, 0.4985, 0.9666], ["O", 0.3709, 0.3057, 0.663], ["O", 0.3357, 0.9134, 0.8148], ["O", 0.4973, 0.1535, 0.6517], ["O", 0.851, 0.6716, 0.6074], ["O", 0.0743, 0.8813, 0.8643], ["Zn", 0.1567, 0.1676, 0.9486], ["Zn", 0.2386, 0.9728, 0.7855], ["O", 0.8468, 0.51, 0.8615], ["O", 0.667, 0.3367, 0.9654], ["Zn", 0.8458, 0.3664, 0.8868], ["O", 0.9192, 0.4317, 0.663], ["Zn", 0.4233, 0.2748, 0.8299], ["Zn", 0.1189, 0.946, 0.9036], ["O", 0.7075, 0.6992, 0.7011], ["Zn", 0.1225, 0.4105, 0.8605], ["O", 0.763, 0.8803, 0.7677], ["O", 0.1048, 0.5908, 0.7952], ["O", 0.1713, 0.5709, 0.7065], ["O", 0.6683, 0.5159, 0.651], ["O", 0.6888, 0.1238, 0.767], ["O", 0.54, 0.7056, 0.6512], ["O", 0.4122, 0.7636, 0.76], ["O", 0.9224, 0.9445, 0.7114], ["O", 0.3203, 0.5342, 0.8774], ["O", 0.9269, 0.2426, 0.8654], ["Zn", 0.3606, 0.6852, 0.7211], ["O", 0.479, 0.5227, 0.6088], ["Si", 0.8746, 0.8018, 0.6905], ["Zn", 0.7046, 0.5112, 0.8331], ["Zn", 0.8404, 0.0198, 0.6275], ["O", 0.3596, 0.687, 0.6057], ["Zn", 0.9466, 0.174, 0.9071], ["Zn", 0.0678, 0.4108, 0.6333], ["Zn", 0.2968, 0.2092, 0.8917], ["O", 0.3309, 0.6575, 0.9651], ["Zn", 0.6643, 0.2061, 0.8015], ["O", 0.7794, 0.9859, 0.915], ["O", 0.3192, 0.0131, 0.9127], ["Zn", 0.9712, 0.6191, 0.772], ["Zn", 0.1131, 0.1829, 0.8083], ["O", 0.4004, 0.5229, 0.7061], ["Zn", 0.8843, 0.2326, 0.6777], ["O", 0.9006, 0.2131, 0.7173], ["O", 0.6655, 0.8323, 0.9657], ["O", 0.9051, 0.0839, 0.8195], ["Zn", 0.04, 0.8783, 0.6319], ["O", 0.4422, 0.8236, 0.8742], ["Zn", 0.1874, 0.2175, 0.6364], ["Zn", 0.4909, 0.5046, 0.7374], ["Zn", 0.8191, 0.324, 0.9435], ["Zn", 0.4921, 0.9057, 0.8364], ["O", 0.0063, 0.016, 0.6082], ["O", 0.164, 0.3418, 0.9645], ["O", 0.1921, 0.1187, 0.734], ["Zn", 0.0726, 0.3985, 0.7927], ["O", 0.0682, 0.2618, 0.6626], ["Zn", 0.986, 0.6785, 0.9478], ["Zn", 0.1534, 0.5025, 0.9416], ["Zn", 0.5586, 0.7333, 0.7811], ["O", 0.8607, 0.6354, 0.8079], ["Zn", 0.2097, 0.4323, 0.6855], ["Zn", 0.4955, 0.6549, 0.9473], ["Zn", 0.546, 0.5368, 0.6787], ["O", 0.3404, 0.1874, 0.607], ["O", 0.1527, 0.6207, 0.8607], ["O", 0.9909, 0.9949, 0.9646], ["Si", 0.289, 0.6727, 0.8829], ["O", 0.4784, 0.3482, 0.9079], ["Zn", 0.3237, 0.8804, 0.9393], ["Zn", 0.2434, 0.9769, 0.8436], ["Zn", 0.9936, 0.5696, 0.8303], ["Zn", 0.7186, 0.8579, 0.7275], ["Zn", 0.8278, 0.8323, 0.9401], ["Zn", 0.7145, 0.7002, 0.6315], ["Zn", 0.6606, 0.1525, 0.6297], ["O", 0.6697, 0.0915, 0.8355], ["O", 0.1618, 0.3314, 0.6062], ["O", 0.9467, 0.7666, 0.9159], ["O", 0.5964, 0.3354, 0.8075], ["Zn", 0.839, 0.0772, 0.7795], ["O", 0.8818, 0.8394, 0.6573], ["Zn", 0.5071, 0.3418, 0.947], ["O", 0.3697, 0.0322, 0.7524], ["O", 0.9951, 0.5015, 0.6074], ["O", 0.4755, 0.3178, 0.7445], ["O", 0.7346, 0.0589, 0.6571], ["Zn", 0.344, 0.0098, 0.6237], ["O", 0.8221, 0.4566, 0.7531], ["O", 0.2715, 0.5223, 0.6482], ["Si", 0.3613, 0.1573, 0.734], ["O", 0.8222, 0.6739, 0.9662], ["Zn", 0.5997, 0.8814, 0.6739], ["Zn", 0.8391, 0.7662, 0.7839], ["O", 0.9924, 0.5086, 0.9648], ["O", 0.5003, 0.9894, 0.9637], ["O", 0.9915, 0.3731, 0.9153], ["O", 0.6931, 0.8429, 0.6066], ["Zn", 0.3924, 0.546, 0.8341], ["O", 0.2153, 0.026, 0.6563], ["O", 0.0476, 0.8296, 0.7677], ["O", 0.5224, 0.4823, 0.8476], ["O", 0.5906, 0.6849, 0.9119], ["Zn", 0.0162, 0.5829, 0.6907], ["O", 0.0398, 0.2321, 0.7711], ["Zn", 0.5155, 0.9698, 0.7476], ["Zn", 0.8343, 0.4961, 0.6327], ["O", 0.8854, 0.3246, 0.816], ["O", 0.1641, 0.8269, 0.9654], ["Zn", 0.6088, 0.8574, 0.8958], ["O", 0.1139, 0.1404, 0.9084], ["O", 0.612, 0.593, 0.7685], ["O", 0.6717, 0.3348, 0.6074], ["O", 0.8325, 0.1768, 0.6065], ["O", 0.1975, 0.3865, 0.8238], ["Zn", 0.6769, 0.0109, 0.9468], ["Zn", 0.8295, 0.2947, 0.7421], ["Si", 0.4088, 0.6096, 0.6288], ["Si", 0.847, 0.1803, 0.8352], ["O", 0.3894, 0.1565, 0.8625], ["O", 0.1695, 0.8494, 0.6074], ["O", 0.6936, 0.2237, 0.9091], ["Zn", 0.9493, 0.6962, 0.8786], ["O", 0.3975, 0.1315, 0.7022], ["O", 0.2478, 0.1211, 0.8105], ["Zn", 0.0441, 0.1735, 0.7311], ["Zn", 0.0673, 0.9029, 0.7308], ["Zn", 0.5043, 0.1598, 0.8977], ["O", 0.3315, 0.1799, 0.9651], ["O", 0.8329, 0.1742, 0.9658], ["O", 0.5539, 0.8734, 0.7128]]}, "structure_after_r2scan": {"lattice_angstrom": [[9.228, 5.328, 0.0], [-9.228, 5.328, 0.0], [0.0, 0.0, 47.854]], "sites_fractional": [["Si", 0.001, 0.5008, 0.5736], ["Si", 0.1672, 0.8351, 0.5729], ["Si", 0.0021, 0.0035, 0.573], ["Si", 0.1646, 0.3321, 0.5725], ["Si", 0.3377, 0.6711, 0.572], ["Si", 0.3347, 0.1712, 0.5725], ["Si", 0.4958, 0.5044, 0.5729], ["Si", 0.6719, 0.8357, 0.5729], ["Si", 0.5026, 0.0004, 0.5719], ["Si", 0.6688, 0.3337, 0.5727], ["Si", 0.8372, 0.6672, 0.573], ["Si", 0.8346, 0.1709, 0.5725], ["C", 0.1686, 0.6689, 0.5604], ["C", 0.3347, 0.0025, 0.5599], ["C", 0.1678, 0.1676, 0.5594], ["C", 0.3314, 0.5011, 0.5593], ["C", 0.5044, 0.8352, 0.5592], ["C", 0.502, 0.3386, 0.5607], ["C", 0.6676, 0.6663, 0.5604], ["C", 0.8361, 0.0036, 0.5598], ["C", 0.6675, 0.1683, 0.5591], ["C", 0.8349, 0.5007, 0.5598], ["C", 0.001, 0.8357, 0.5599], ["C", 0.0009, 0.3357, 0.5595], ["Si", 0.1668, 0.6668, 0.5205], ["Si", 0.3332, 0.0003, 0.5203], ["Si", 0.1664, 0.1663, 0.5201], ["Si", 0.3328, 0.5, 0.52], ["Si", 0.5011, 0.8337, 0.52], ["Si", 0.5005, 0.3347, 0.5204], ["Si", 0.6666, 0.6661, 0.5204], ["Si", 0.8339, 0.0007, 0.5203], ["Si", 0.667, 0.167, 0.52], ["Si", 0.8336, 0.4999, 0.5203], ["Si", 0.0002, 0.8339, 0.5203], ["Si", 0.0, 0.3338, 0.5202], ["C", 0.1667, 0.5, 0.507], ["C", 0.3333, 0.8333, 0.507], ["C", 0.1667, 1.0, 0.507], ["C", 0.3333, 0.3333, 0.507], ["C", 0.5, 0.6667, 0.507], ["C", 0.5, 0.1667, 0.507], ["C", 0.6667, 0.5, 0.507], ["C", 0.8333, 0.8333, 0.507], ["C", 0.6667, 1.0, 0.507], ["C", 0.8333, 0.3333, 0.507], ["C", 0.0, 0.6667, 0.507], ["C", 0.0, 0.1667, 0.507], ["Si", 0.1667, 0.5, 0.4674], ["Si", 0.3333, 0.8333, 0.4674], ["Si", 0.1667, 1.0, 0.4674], ["Si", 0.3333, 0.3333, 0.4674], ["Si", 0.5, 0.6667, 0.4674], ["Si", 0.5, 0.1667, 0.4674], ["Si", 0.6667, 0.5, 0.4674], ["Si", 0.8333, 0.8333, 0.4674], ["Si", 0.6667, 1.0, 0.4674], ["Si", 0.8333, 0.3333, 0.4674], ["Si", 0.0, 0.6667, 0.4674], ["Si", 0.0, 0.1667, 0.4674], ["C", 0.1667, 0.6667, 0.4543], ["C", 0.3333, 0.0, 0.4543], ["C", 0.1667, 0.1667, 0.4543], ["C", 0.3333, 0.5, 0.4543], ["C", 0.5, 0.8333, 0.4543], ["C", 0.5, 0.3333, 0.4543], ["C", 0.6667, 0.6667, 0.4543], ["C", 0.8333, 0.0, 0.4543], ["C", 0.6667, 0.1667, 0.4543], ["C", 0.8333, 0.5, 0.4543], ["C", 0.0, 0.8333, 0.4543], ["C", 0.0, 0.3333, 0.4543], ["Si", 0.1667, 0.6667, 0.4148], ["Si", 0.3333, 0.0, 0.4148], ["Si", 0.1667, 0.1667, 0.4148], ["Si", 0.3333, 0.5, 0.4148], ["Si", 0.5, 0.8333, 0.4148], ["Si", 0.5, 0.3333, 0.4148], ["Si", 0.6667, 0.6667, 0.4148], ["Si", 0.8333, 0.0, 0.4148], ["Si", 0.6667, 0.1667, 0.4148], ["Si", 0.8333, 0.5, 0.4148], ["Si", 0.0, 0.8333, 0.4148], ["Si", 0.0, 0.3333, 0.4148], ["C", 1.0, 0.5, 0.4018], ["C", 0.1667, 0.8333, 0.4018], ["C", 0.0, 0.0, 0.4018], ["C", 0.1667, 0.3333, 0.4018], ["C", 0.3333, 0.6667, 0.4018], ["C", 0.3333, 0.1667, 0.4018], ["C", 0.5, 0.5, 0.4018], ["C", 0.6667, 0.8333, 0.4018], ["C", 0.5, 1.0, 0.4018], ["C", 0.6667, 0.3333, 0.4018], ["C", 0.8333, 0.6667, 0.4018], ["C", 0.8333, 0.1667, 0.4018], ["Si", 1.0, 0.5, 0.3622], ["Si", 0.1667, 0.8333, 0.3622], ["Si", 0.0, 0.0, 0.3622], ["Si", 0.1667, 0.3333, 0.3622], ["Si", 0.3333, 0.6667, 0.3622], ["Si", 0.3333, 0.1667, 0.3622], ["Si", 0.5, 0.5, 0.3622], ["Si", 0.6667, 0.8333, 0.3622], ["Si", 0.5, 1.0, 0.3622], ["Si", 0.6667, 0.3333, 0.3622], ["Si", 0.8333, 0.6667, 0.3622], ["Si", 0.8333, 0.1667, 0.3622], ["C", 0.1667, 0.6667, 0.349], ["C", 0.3333, 0.0, 0.349], ["C", 0.1667, 0.1667, 0.349], ["C", 0.3333, 0.5, 0.349], ["C", 0.5, 0.8333, 0.349], ["C", 0.5, 0.3333, 0.349], ["C", 0.6667, 0.6667, 0.349], ["C", 0.8333, 0.0, 0.349], ["C", 0.6667, 0.1667, 0.349], ["C", 0.8333, 0.5, 0.349], ["C", 0.0, 0.8333, 0.349], ["C", 0.0, 0.3333, 0.349], ["H", 0.1667, 0.6667, 0.3267], ["H", 0.3333, 0.0, 0.3267], ["H", 0.1667, 0.1667, 0.3267], ["H", 0.3333, 0.5, 0.3267], ["H", 0.5, 0.8333, 0.3267], ["H", 0.5, 0.3333, 0.3267], ["H", 0.6667, 0.6667, 0.3267], ["H", 0.8333, 0.0, 0.3267], ["H", 0.6667, 0.1667, 0.3267], ["H", 0.8333, 0.5, 0.3267], ["H", 0.0, 0.8333, 0.3267], ["H", 0.0, 0.3333, 0.3267], ["Si", 0.9975, 0.4985, 0.9999], ["Si", 0.164, 0.8305, 0.0], ["Si", 0.9952, 0.9947, 0.9997], ["Si", 0.1652, 0.332, 0.999], ["Si", 0.3322, 0.6646, 0.0001], ["Si", 0.3311, 0.164, 0.9996], ["Si", 0.4973, 0.4957, 0.0007], ["Si", 0.6632, 0.8296, 0.0006], ["Si", 0.4989, 0.9966, 0.999], ["Si", 0.6664, 0.3314, 0.9998], ["Si", 0.8273, 0.6649, 0.0007], ["Si", 0.8318, 0.1636, 0.0001], ["C", 0.165, 0.664, 0.0128], ["C", 0.3323, 0.9977, 0.0122], ["C", 0.1636, 0.1641, 0.0123], ["C", 0.3309, 0.4975, 0.0129], ["C", 0.4979, 0.8313, 0.0132], ["C", 0.4989, 0.3299, 0.013], ["C", 0.6623, 0.6639, 0.0138], ["C", 0.8306, 0.9968, 0.0131], ["C", 0.6649, 0.1641, 0.0127], ["C", 0.8318, 0.4989, 0.0129], ["C", 0.9977, 0.8306, 0.0132], ["C", 0.9988, 0.3322, 0.0124], ["Si", 0.1663, 0.666, 0.0525], ["Si", 0.3334, 0.9996, 0.0522], ["Si", 0.166, 0.1662, 0.0521], ["Si", 0.3327, 0.4995, 0.0524], ["Si", 0.4996, 0.833, 0.0525], ["Si", 0.4999, 0.3325, 0.0525], ["Si", 0.6658, 0.6663, 0.0529], ["Si", 0.8328, 0.9993, 0.0525], ["Si", 0.6659, 0.1659, 0.0523], ["Si", 0.8332, 0.4998, 0.0525], ["Si", 0.9998, 0.833, 0.0525], ["Si", 1.0, 0.3333, 0.0523], ["C", 0.1667, 0.5, 0.0657], ["C", 0.3333, 0.8333, 0.0657], ["C", 0.1667, 1.0, 0.0657], ["C", 0.3333, 0.3333, 0.0657], ["C", 0.5, 0.6667, 0.0657], ["C", 0.5, 0.1667, 0.0657], ["C", 0.6667, 0.5, 0.0657], ["C", 0.8333, 0.8333, 0.0657], ["C", 0.6667, 1.0, 0.0657], ["C", 0.8333, 0.3333, 0.0657], ["C", 0.0, 0.6667, 0.0657], ["C", 0.0, 0.1667, 0.0657], ["Si", 0.1667, 0.5, 0.1052], ["Si", 0.3333, 0.8333, 0.1052], ["Si", 0.1667, 1.0, 0.1052], ["Si", 0.3333, 0.3333, 0.1052], ["Si", 0.5, 0.6667, 0.1052], ["Si", 0.5, 0.1667, 0.1052], ["Si", 0.6667, 0.5, 0.1052], ["Si", 0.8333, 0.8333, 0.1052], ["Si", 0.6667, 1.0, 0.1052], ["Si", 0.8333, 0.3333, 0.1052], ["Si", 0.0, 0.6667, 0.1052], ["Si", 0.0, 0.1667, 0.1052], ["C", 0.1667, 0.6667, 0.1184], ["C", 0.3333, 0.0, 0.1184], ["C", 0.1667, 0.1667, 0.1184], ["C", 0.3333, 0.5, 0.1184], ["C", 0.5, 0.8333, 0.1184], ["C", 0.5, 0.3333, 0.1184], ["C", 0.6667, 0.6667, 0.1184], ["C", 0.8333, 0.0, 0.1184], ["C", 0.6667, 0.1667, 0.1184], ["C", 0.8333, 0.5, 0.1184], ["C", 0.0, 0.8333, 0.1184], ["C", 0.0, 0.3333, 0.1184], ["Si", 0.1667, 0.6667, 0.1579], ["Si", 0.3333, 0.0, 0.1579], ["Si", 0.1667, 0.1667, 0.1579], ["Si", 0.3333, 0.5, 0.1579], ["Si", 0.5, 0.8333, 0.1579], ["Si", 0.5, 0.3333, 0.1579], ["Si", 0.6667, 0.6667, 0.1579], ["Si", 0.8333, 0.0, 0.1579], ["Si", 0.6667, 0.1667, 0.1579], ["Si", 0.8333, 0.5, 0.1579], ["Si", 0.0, 0.8333, 0.1579], ["Si", 0.0, 0.3333, 0.1579], ["C", 1.0, 0.5, 0.1709], ["C", 0.1667, 0.8333, 0.1709], ["C", 0.0, 0.0, 0.1709], ["C", 0.1667, 0.3333, 0.1709], ["C", 0.3333, 0.6667, 0.1709], ["C", 0.3333, 0.1667, 0.1709], ["C", 0.5, 0.5, 0.1709], ["C", 0.6667, 0.8333, 0.1709], ["C", 0.5, 1.0, 0.1709], ["C", 0.6667, 0.3333, 0.1709], ["C", 0.8333, 0.6667, 0.1709], ["C", 0.8333, 0.1667, 0.1709], ["Si", 1.0, 0.5, 0.2105], ["Si", 0.1667, 0.8333, 0.2105], ["Si", 0.0, 0.0, 0.2105], ["Si", 0.1667, 0.3333, 0.2105], ["Si", 0.3333, 0.6667, 0.2105], ["Si", 0.3333, 0.1667, 0.2105], ["Si", 0.5, 0.5, 0.2105], ["Si", 0.6667, 0.8333, 0.2105], ["Si", 0.5, 1.0, 0.2105], ["Si", 0.6667, 0.3333, 0.2105], ["Si", 0.8333, 0.6667, 0.2105], ["Si", 0.8333, 0.1667, 0.2105], ["C", 0.1667, 0.6667, 0.2236], ["C", 0.3333, 0.0, 0.2236], ["C", 0.1667, 0.1667, 0.2236], ["C", 0.3333, 0.5, 0.2236], ["C", 0.5, 0.8333, 0.2236], ["C", 0.5, 0.3333, 0.2236], ["C", 0.6667, 0.6667, 0.2236], ["C", 0.8333, 0.0, 0.2236], ["C", 0.6667, 0.1667, 0.2236], ["C", 0.8333, 0.5, 0.2236], ["C", 0.0, 0.8333, 0.2236], ["C", 0.0, 0.3333, 0.2236], ["H", 0.1667, 0.6667, 0.246], ["H", 0.3333, 0.0, 0.246], ["H", 0.1667, 0.1667, 0.246], ["H", 0.3333, 0.5, 0.246], ["H", 0.5, 0.8333, 0.246], ["H", 0.5, 0.3333, 0.246], ["H", 0.6667, 0.6667, 0.246], ["H", 0.8333, 0.0, 0.246], ["H", 0.6667, 0.1667, 0.246], ["H", 0.8333, 0.5, 0.246], ["H", 0.0, 0.8333, 0.246], ["H", 0.0, 0.3333, 0.246], ["O", 0.2457, 0.6308, 0.9145], ["Zn", 0.6297, 0.3741, 0.7723], ["Zn", 0.5089, 0.4847, 0.8884], ["Zn", 0.2933, 0.6858, 0.7939], ["O", 0.9893, 0.7185, 0.6989], ["O", 0.502, 0.9976, 0.6059], ["Si", 0.3636, 0.1418, 0.6702], ["Zn", 0.5123, 0.3411, 0.629], ["O", 0.4535, 0.675, 0.8155], ["O", 0.4949, 0.4896, 0.9666], ["O", 0.382, 0.3024, 0.6654], ["O", 0.319, 0.8592, 0.8155], ["O", 0.4916, 0.1366, 0.6524], ["O", 0.8512, 0.6694, 0.6073], ["O", 0.0647, 0.7913, 0.8618], ["Zn", 0.1561, 0.1527, 0.9485], ["Zn", 0.2328, 0.9253, 0.7854], ["O", 0.8358, 0.4703, 0.8644], ["O", 0.6695, 0.3335, 0.9653], ["Zn", 0.8282, 0.3154, 0.8867], ["O", 0.9146, 0.4062, 0.6621], ["Zn", 0.4166, 0.229, 0.8308], ["Zn", 0.1284, 0.9041, 0.9026], ["O", 0.7066, 0.6632, 0.7019], ["Zn", 0.1065, 0.3637, 0.8574], ["O", 0.7536, 0.8348, 0.7679], ["O", 0.0948, 0.55, 0.7991], ["O", 0.1665, 0.5383, 0.7065], ["O", 0.6704, 0.5028, 0.65], ["O", 0.679, 0.0754, 0.7674], ["O", 0.5349, 0.6876, 0.6519], ["O", 0.408, 0.7218, 0.7601], ["O", 0.9166, 0.9084, 0.7128], ["O", 0.3098, 0.4745, 0.8772], ["O", 0.9158, 0.1928, 0.8653], ["Zn", 0.3556, 0.6507, 0.7207], ["O", 0.4769, 0.5135, 0.6089], ["Si", 0.8721, 0.771, 0.6905], ["Zn", 0.7057, 0.4625, 0.8338], ["Zn", 0.8331, 0.0107, 0.6261], ["O", 0.3572, 0.6779, 0.6062], ["Zn", 0.9427, 0.14, 0.9071], ["Zn", 0.0637, 0.3965, 0.6326], ["Zn", 0.2867, 0.1952, 0.8906], ["O", 0.3342, 0.6646, 0.9653], ["Zn", 0.6572, 0.1564, 0.8022], ["O", 0.7726, 0.9553, 0.9156], ["O", 0.3153, 0.9478, 0.9126], ["Zn", 0.9578, 0.569, 0.776], ["Zn", 0.1062, 0.1371, 0.806], ["O", 0.3987, 0.4941, 0.7077], ["Zn", 0.8865, 0.211, 0.6774], ["O", 0.8984, 0.1807, 0.717], ["O", 0.6593, 0.8249, 0.9657], ["O", 0.898, 0.0256, 0.8203], ["Zn", 0.024, 0.8543, 0.6296], ["O", 0.4362, 0.7676, 0.8738], ["Zn", 0.1706, 0.1853, 0.6337], ["Zn", 0.4894, 0.4648, 0.7375], ["Zn", 0.8137, 0.3081, 0.944], ["Zn", 0.4761, 0.849, 0.8362], ["O", 0.0033, 0.008, 0.6084], ["O", 0.1649, 0.3309, 0.9642], ["O", 0.1788, 0.073, 0.7372], ["Zn", 0.055, 0.3554, 0.7951], ["O", 0.0691, 0.2396, 0.6623], ["Zn", 0.9819, 0.6678, 0.9497], ["Zn", 0.1393, 0.4699, 0.941], ["Zn", 0.5522, 0.6879, 0.781], ["O", 0.8614, 0.6074, 0.811], ["Zn", 0.2138, 0.4052, 0.6844], ["Zn", 0.4924, 0.6453, 0.9473], ["Zn", 0.5431, 0.512, 0.6785], ["O", 0.3387, 0.1816, 0.6071], ["O", 0.1537, 0.5694, 0.8598], ["O", 0.9893, 0.9892, 0.9653], ["Si", 0.2849, 0.6169, 0.8828], ["O", 0.47, 0.3107, 0.9085], ["Zn", 0.3228, 0.8349, 0.9436], ["Zn", 0.2309, 0.9374, 0.8436], ["Zn", 0.03, 0.6201, 0.8363], ["Zn", 0.7092, 0.8171, 0.7274], ["Zn", 0.8282, 0.8294, 0.9423], ["Zn", 0.7072, 0.6859, 0.631], ["Zn", 0.6568, 0.1432, 0.6296], ["O", 0.6572, 0.0294, 0.8365], ["O", 0.1595, 0.3226, 0.6063], ["O", 0.9432, 0.753, 0.9165], ["O", 0.5904, 0.2861, 0.8092], ["Zn", 0.8303, 0.0309, 0.7803], ["O", 0.8781, 0.816, 0.658], ["Zn", 0.505, 0.3326, 0.9479], ["O", 0.361, 0.9885, 0.7517], ["O", 0.9945, 0.4968, 0.6077], ["O", 0.4607, 0.2741, 0.7465], ["O", 0.7296, 0.0437, 0.6571], ["Zn", 0.3403, 0.0017, 0.6234], ["O", 0.8111, 0.4058, 0.757], ["O", 0.2666, 0.5113, 0.6486], ["Si", 0.3482, 0.1153, 0.7346], ["O", 0.8196, 0.6685, 0.9667], ["Zn", 0.5967, 0.8658, 0.6734], ["Zn", 0.8334, 0.7246, 0.7841], ["O", 0.9927, 0.4989, 0.9644], ["O", 0.5001, 0.986, 0.9644], ["O", 0.9736, 0.3338, 0.9155], ["O", 0.6884, 0.8336, 0.6069], ["Zn", 0.3855, 0.4938, 0.8342], ["O", 0.2094, 0.0269, 0.6553], ["O", 0.0383, 0.781, 0.7684], ["O", 0.5212, 0.4379, 0.8479], ["O", 0.5807, 0.6495, 0.9117], ["Zn", 0.0179, 0.555, 0.6894], ["O", 0.0278, 0.1898, 0.7716], ["Zn", 0.5088, 0.9284, 0.7471], ["Zn", 0.8316, 0.4819, 0.6319], ["O", 0.8667, 0.2557, 0.8153], ["O", 0.1603, 0.8207, 0.9657], ["Zn", 0.6076, 0.8242, 0.8955], ["O", 0.1076, 0.1016, 0.9083], ["O", 0.6087, 0.5477, 0.7694], ["O", 0.6677, 0.3256, 0.6073], ["O", 0.8314, 0.173, 0.6069], ["O", 0.1903, 0.3366, 0.823], ["Zn", 0.6714, 0.0062, 0.9453], ["Zn", 0.8243, 0.2515, 0.7433], ["Si", 0.4035, 0.5968, 0.6288], ["Si", 0.8344, 0.1186, 0.8356], ["O", 0.3633, 0.1127, 0.8642], ["O", 0.1681, 0.8422, 0.6074], ["O", 0.6773, 0.1793, 0.9112], ["Zn", 0.9058, 0.6417, 0.8847], ["O", 0.3811, 0.1024, 0.7021], ["O", 0.2384, 0.0717, 0.8109], ["Zn", 0.032, 0.1281, 0.731], ["Zn", 0.0586, 0.8572, 0.7318], ["Zn", 0.4848, 0.1195, 0.9014], ["O", 0.3303, 0.1703, 0.9653], ["O", 0.8297, 0.1617, 0.966], ["O", 0.5503, 0.8412, 0.7126]]}, "definitions": "The barrier for holes is the channel's valence edge less the insulator's, and that for electrons is the insulator's conduction edge less the channel's. By our own rule, the glass's valence edge passes over one filled level for every 20 anions, which in oxides usually puts it 0.2 to 0.7 eV under the highest, and with nitrogen can put it further. Its conduction edge passes over up to as many empty levels that are spread over fewer than ten atoms.", "run_times": ["r²SCAN and HSE06 on the channel's crystal (8 atoms): 8 s on 16 vCPUs (Intel Xeon).", "melt, quench and vibrations of the glass with PET-MAD, 6 runs (137 atoms): 2,350 to 3,089 s each on 4 vCPUs (AMD EPYC).", "r²SCAN relaxation of the glass in the DFT code, 6 runs (137 atoms): 147 to 1,502 s each on 16 vCPUs (AMD EPYC, Intel Xeon).", "levels of the glass in the DFT code, once with HSE06 and twice with dielectric-dependent PBE0, 6 runs (137 atoms): 474 to 1,198 s each on 16 vCPUs (AMD EPYC, Intel Xeon).", "melt and quench of the insulator on the channel with PET-MAD, 10 runs (308 atoms): 936 to 1,914 s each on 16 vCPUs (AMD EPYC, Intel Xeon).", "r²SCAN relaxation of the stack in the DFT code, 10 runs (404 atoms): 224 to 579 s each on 16 vCPUs (AMD EPYC, Intel Xeon)."]}